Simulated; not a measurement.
{"formula": "TiNiPb", "space_group": "F-43m", "property": "refractive index and optical absorption", "method": {"name": "r²SCAN by independent particles, moved to HSE06's gap, without excitons, local fields, phonons or spin–orbit coupling", "program": "dft", "known_error": "In our tests on 54 crystals with direct gaps over 1.2 eV, it missed the refractive index measured below the gap by 3% on average, while Abbe numbers were about a quarter too high, and absorption near the edge was often only half the measured."}, "notes": ["If p, d or f levels of Pb form a band edge, spin–orbit coupling mixes them, which can brighten a weak or forbidden transition, though not one that parity forbids.", "The onsets share the error of HSE06's gap. In our tests on eight compounds of Cr, Fe, Co or Ni without moments, HSE06's gap was always wider than the measured one, by 0.5 to 2.3 eV, about as much as it lay above plain r²SCAN's.", "Coordinates of k are in the reciprocal axes of the conventional cell.", "The remaining notes are on the crystal's structure and ground state.", "Without spin–orbit coupling, the gap in r²SCAN of a compound of Pb, Bi or Po can be far wider than the real one, as it is in PbTe and Bi₂Te₃."], "caution": "Some of these results are doubtful; see the notes after them.", "values": {"refractive_index_at_long_wavelengths": 4.71, "electronic_permittivity": 22.2, "refractive_index_at_589_nm": 5.22, "abbe_number": null, "onset_of_direct_absorption_at_1_per_μm_eV": 1.49, "onset_above_band_gap_eV": 1.04, "onset_of_direct_absorption_at_10_per_μm_eV": 1.49, "direct_absorption_at_589_nm_per_μm": 68, "efficiency_of_an_ideal_solar_cell_0.5_μm_thick_by_direct_absorption_percent": 4.6}, "structure": {"cell": {"a": 6.001}, "sites": [["Ti", "4a", 0, 0, 0], ["Ni", "4c", 0.25, 0.25, 0.25], ["Pb", "4b", 0.5, 0.5, 0.5]], "relaxed_in": "r²SCAN", "starting_structure": "a calculated one from the Alexandria database"}, "ground_state": {"method": "r²SCAN", "program": "dft", "energy_above_hull_meV_per_atom": 0, "magnetic_order": "none"}, "notes_on_the_results": {"notes": ["Every transition is moved up by 0.25 eV, which makes the least direct gap 1.49 eV, as in HSE06. The band gap in HSE06 is 0.44 eV, and without phonons nothing is absorbed between the two.", "The transition across r²SCAN's least direct gap, at a point near k = (0.26, 0.15, 0), is weak: its Kane energy 2|p|²/m is 0.59 eV, as a mean over polarisations. The first transition at that point whose mean Kane energy is 1 eV or more lies 1.68 eV higher. But absorption is strong just above that gap, so the transition across the least direct gap doesn't describe the edge.", "Up to 8 eV, the mean ε₂, smoothed by 0.1 eV, has peaks of 33 at 1.9 eV, 24 at 4.0 eV and 10 at 6.0 eV.", "Light of 589 nm lies above the direct gap, so the index there is the real part of a complex one, which we haven't tested and which can change fast with the wavelength. The index doesn't rise from 656 nm to 486, where it is 5.73 and 4.41, so it has no Abbe number.", "Sunlight (AM1.5G) offers 66.8 mA/cm² above the band gap of 0.44 eV, of which a film 500 nm thick on a mirror, with no reflection at its front, absorbs 29.5 by direct transitions. With only the radiative loss of a perfect absorber with that gap, a film's efficiency would be 4.6%. With so indirect a gap a real film also absorbs with a phonon's help, as silicon does, and could be far more efficient.", "Spin–orbit coupling, which is left out, narrows the least direct gap by 0.28 eV, and may move the onsets by as much. A solar cell's efficiency could be far from this one."]}, "run_times": {"this_property": ["HSE06 single point with band energies (3 atoms, 7×7×7 k-mesh, bands at 2 k-points): 16 s on 16 vCPUs (Intel Xeon).", "r²SCAN single point with independent-particle optics (3 atoms, 9×9×9 k-mesh, 44 bands, k·p interpolation between the k-points): 13 s on 4 vCPUs (Intel Xeon).", "r²SCAN single point with independent-particle optics (3 atoms, 9×9×9 k-mesh, 1 k-point for the optics, 15 empty bands): 4 s on 4 vCPUs (AMD EPYC).", "Together these used 5.4 vCPU-minutes."]}}